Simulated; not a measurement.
{"formula": "CuGeO3", "space_group": "Pmma", "property": "relaxed structure and ground state", "method": {"name": "B3LYP", "program": "dft", "in_general": "The crystal is relaxed with density functional theory in a plane-wave PAW code, using B3LYP, a hybrid functional that was fitted to molecules, with a fifth of exact exchange, with spin. DFT starts from a learned potential's guess (PET-MAD or PET-OMat) where that lies near the starting structure, and from the starting structure too where the guess goes far. A few collinear magnetic orders are tried wherever a moment survives, and the relaxation keeps the starting symmetry unless such an order lowers it. All this is at 0 K, for perfectly ordered crystals, without zero-point energy, spin–orbit coupling, a Hubbard U or long-range dispersion forces. Here r²SCAN relaxes each crystal first and searches its magnetic orders. B3LYP then relaxes it again on a coarser k-mesh, and its energy is corrected to the usual mesh by the change that r²SCAN shows between the two. In HSE06, where we tested it, that leaves an error of about 2 meV per atom in an insulator, and up to 20 in a metal. Where both functionals give a crystal no moments and a gap of over 0.15 eV, and r²SCAN shows that the coarser mesh displaces its structure, that is corrected in the same way."}, "values": {"volume_Å3_per_atom": 14.2, "density_g_per_cm3": 4.31, "formation_energy_eV_per_atom": -1.38, "band_gap_eV": 4.14, "least_direct_gap_eV": 4.33, "magnetic_order": "antiferromagnetic", "net_spin_moment_μB_per_formula_unit": 0.0, "largest_atomic_spin_moment_μB": 0.73}, "structure": {"cell": {"a": 9.384, "b": 2.971, "c": 5.095}, "sites": [["Cu", "2a", 0, 0, 0], ["Ge", "2f", 0.25, 0.5, 0.3652], ["O", "2e", 0.25, 0, 0.5571], ["O", "4j", 0.0954, 0.5, 0.1725]], "relaxed_in": "B3LYP", "starting_structure": "a measured one from the Crystallography Open Database", "before_relaxation": {"space_group": "Pmma", "cell": {"a": 8.47, "b": 2.941, "c": 4.81}, "sites": [["Cu", "2a", 0, 0, 0], ["Ge", "2f", 0.25, 0.5, 0.4257], ["O", "2e", 0.25, 0, 0.63], ["O", "4j", 0.0838, 0.5, 0.2187]]}}, "measured": ["Measured at an unlisted temperature: a = 8.470 Å, b = 2.941 Å and c = 4.810 Å (Monatshefte für Chemie 98, 1352, 1967; COD 1539510). The relaxed volume is 18.6% larger. In the measured cell, the relaxed fractional coordinates put every atom within 0.36 Å of its measured place."], "notes_on_the_results": {"notes": ["Relaxed CuGeO₃: space group Pmma, 10 atoms in the primitive cell, 14.20 Å³ per atom, 4.31 g/cm³", "Neighbours: Cu has 4 O at 1.94 Å [CuO₄ square, angles 80 to 100°]. Ge has 4 O (2 at 1.75 and 2 at 1.78 Å) [GeO₄ tetrahedron]. O1 has 2 Ge at 1.78 Å (113° apart). O2 has 1 Ge at 1.75 Å and 2 Cu at 1.94 Å. The shortest Cu–Cu distance is 2.97 Å, Ge–Ge 2.97 Å and Cu–Ge 3.34 Å.", "The strongest bonds, judged by their lengths, form layers, and the shortest contact between those is Cu–O at 3.26 Å.", "Formation energy: −1.380 eV per atom, from fcc Cu (space group Fm-3m), Ge (space group Fd-3m) and O₂ molecules.", "Magnetism: antiferromagnetic, with no net moment. Spins are opposed in all of the Cu–Cu pairs at 2.97 Å. The spins form alternating (210) layers, 2.5 Å apart. The moments within atomic spheres, whose radii are about 0.4 of each atom's shortest bond and so grow with it, are Cu ±0.73 μB. r²SCAN searched the magnetic orders from 13 collinear starts, and its best with opposed spins was then relaxed in B3LYP, as were parallel spins. In B3LYP it lies 18.0 meV per Cu below them, give or take 20 on these k-meshes, which is too little to rank them. So that difference isn't given as the energy between orders. In r²SCAN itself, the best order with opposed spins lies 26 meV per Cu below parallel spins.", "r²SCAN had relaxed the crystal to 12.15 Å³ per atom.", "Band gap (B3LYP): 4.14 eV, indirect. The least direct gap is 4.33 eV. That is in the zone of the magnetic cell, which is twice as large as the crystal's primitive cell and folds its bands. On this structure r²SCAN's gap is 1.78 eV, and its least direct gap is 2.02 eV."]}, "run_times": {"this_calculation": ["r²SCAN single point, 18 runs: from 5 s (10 atoms, 60 k-points, light settings) to 57 s (10 atoms, 270 k-points, spin-polarised) on 4 vCPUs, summing to 5.8 min.", "r²SCAN single point (20 atoms, 144 k-points, spin-polarised): 25 s on 16 vCPUs (Intel Xeon).", "r²SCAN relaxation, 4 runs (spin-polarised): from 17 s (10 atoms, 324 k-points, 2 steps) to 38 s (10 atoms, 150 k-points, 11 steps) on 16 vCPUs (AMD EPYC), summing to 1.9 min.", "B3LYP single point, 4 runs (spin-polarised): from 36 s (10 atoms, 48 k-points) to 3.5 min (20 atoms, 24 k-points) on 16 vCPUs, summing to 6.5 min.", "PBEsol+U single point, 4 runs (spin-polarised): from 8 s (10 atoms, 30 k-points) to 21 s (20 atoms, 12 k-points) on 4 vCPUs (Intel Xeon), summing to 52 s.", "PBEsol+U search for the lowest filling of the orbitals, 2 runs (spin-polarised, light settings): 15 s (20 atoms, 12 k-points) and 23 s (10 atoms, 30 k-points) on 4 vCPUs (Intel Xeon).", "B3LYP relaxation, 4 runs (spin-polarised): from 67 s (10 atoms, 32 k-points, 2 steps) to 18 min (20 atoms, 24 k-points, 12 steps) on 16 vCPUs (AMD EPYC), summing to 31 min.", "r²SCAN single point with band energies, 2 runs (20 atoms, 144 k-points, spin-polarised): 18 s (bands at 33 k-points) and 37 s (bands at 73 k-points) on 16 vCPUs (AMD EPYC).", "B3LYP single point with band energies (20 atoms, 24 k-points, bands at 3 k-points, spin-polarised): 1.9 min on 16 vCPUs (AMD EPYC).", "Together these used 12 vCPU-hours."]}}